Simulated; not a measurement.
{"formula": "Gd2V2O7", "space_group": "C2", "property": "surface energy and band edges", "of": {"face": "(2 0 -1)", "terminations": ["half a plane of O, with 2 O at 0.76 Å beneath it as cut", "half a plane of O, with 2 O at 0.75 Å beneath it as cut"]}, "method": {"name": "r²SCAN+U (U = 1 eV on V) on a slab", "program": "dft"}, "notes": ["The cut leaves half of one plane on each side, and a face that ends in a whole plane can have very different values.", "The cut breaks 7.6 Gd–O (2.32 to 2.34 Å) and 1.9 V–O (1.78 Å) bonds per nm², for the two new faces together.", "The slab's two sides differ, so its energy and stress are their means, and any pair of numbers is in the order of the terminations.", "In the slab, the orbitals that have a U started from the crystal's own filling. The free atoms were slightly shaken. The outer ions' other fillings weren't searched, and one may lie lower.", "The remaining notes are on the crystal's structure and ground state.", "The crystal's structure is within 0.1 Å of space group C2/m.", "In our tests on oxides, the gap in r²SCAN with a U missed measured ones by 0.5 eV on average, and was about as often too wide as too narrow.", "r²SCAN+U can choose the wrong magnetic order, or give one to a crystal that really has none.", "With a U, an order of the d orbitals can distort a crystal far more than it really does."], "caution": "Some of these results are doubtful; see the notes after them.", "values": {"mean_surface_energy_J_per_m2": null, "ionisation_energy_eV": null, "electron_affinity_eV": null}, "structure": {"cell": {"a": 6.91, "b": 9.417, "c": 5.131, "beta": 101.19}, "sites": [["Gd", "2a", 0, 0, 0], ["Gd", "2a", 0, 0.3843, 0], ["V", "4c", 0.236, 0.6909, 0.4077], ["O", "2b", 0, 0.6897, 0.5], ["O", "4c", 0.0931, 0.1941, 0.2782], ["O", "4c", 0.2339, 0.5359, 0.2084], ["O", "4c", 0.236, 0.8526, 0.2179]], "relaxed_in": "r²SCAN+U (U = 1 eV on V)", "starting_structure": "a calculated one from the Alexandria database", "slab": {"atoms": 88, "thickness_A": 12.4, "surface_cell": {"a": 7.32, "b": 14.64, "gamma": 99.9}}}, "ground_state": {"method": "r²SCAN+U", "program": "dft", "energy_above_hull_meV_per_atom": 114, "magnetic_order": "ferrimagnetic", "kind_of_order_is_decided_in_this_method": false}, "notes_on_the_results": {"notes": ["Those differ slightly, which adds to the error of any difference between the runs, and can by itself fail a check.", "The slab, or the cell that it's set against, may not have kept the crystal's state of spins and orbitals, since the slab has under a quarter of that cell's gap. So its figures are unreliable, and none is given as a value.", "The slab is bare and stoichiometric. A learned potential (PET-OMat, with Tb for Gd) chose its cut and starting positions, from which r²SCAN+U relaxed it, with its middle held.", "The remaining notes are on the crystal's structure and ground state.", "The crystal's relaxation began in space group C2/m with 11 atoms in the primitive cell, and didn't keep that symmetry.", "Another structure of this formula, one from the Materials Project in space group Fd-3m, lies 53 meV per atom below the crystal.", "The magnetic order is undecided, since the lowest states are too close to rank with confidence.", "The gap depends on the order: in r²SCAN+U and on the same k-points, another state, with opposed spins and no net moment, has a gap that is 0.16 eV wider."], "on_the_method": {"known_error": "None applies, since it gives no value."}}, "run_times": {"this_property": ["The learned potential PET-OMat, first guess at the structure, which DFT may not use (11 atoms): 9 s on 4 vCPUs (AMD EPYC).", "The learned potential PET-OMat, screening and relaxations of candidate slabs, 5 runs (at most 96 atoms): from 1.8 min (1 face) to 7.7 min (14 faces) on 16 vCPUs, summing to 17 min.", "r²SCAN+U single point (44 atoms, 25 k-points, spin-polarised, cell with vacuum): 11 min on 32 vCPUs (Intel Xeon).", "r²SCAN+U single point, 26 runs (spin-polarised): from 13 s (11 atoms, 175 k-points) to 15 min (110 atoms, 15 k-points, cell with vacuum) on 16 vCPUs (AMD EPYC), summing to 95 min.", "r²SCAN+U relaxation in a fixed cell, 11 runs (spin-polarised): from 61 s (11 atoms, 176 k-points, 10 steps) to 24 min (88 atoms, 8 k-points, cell with vacuum, 9 steps) on 16 vCPUs (AMD EPYC), summing to 70 min.", "r²SCAN+U single point with band energies (44 atoms, 25 k-points, bands at 38 k-points, spin-polarised, cell with vacuum): 9.1 min on 16 vCPUs (Intel Xeon).", "r²SCAN+U single point with band energies, 2 runs (11 atoms, bands at 1 k-point, spin-polarised): 20 s (48 k-points) and 41 s (135 k-points) on 4 vCPUs (AMD EPYC).", "HSE06 single point with band energies (11 atoms, 48 k-points, bands at 6 k-points, spin-polarised): 30 s on 16 vCPUs (AMD EPYC).", "HSE06 single point (33 atoms, 9 k-points, spin-polarised, cell with vacuum): 46 min on 16 vCPUs (AMD EPYC).", "Together these used 69 vCPU-hours.", "These runs were for 9 cuts of its faces together."]}}